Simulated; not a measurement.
{"formula": "C16H19BrO3", "space_group": "P-1", "property": "band gap", "method": {"name": "HSE06, without phonons or spin–orbit coupling, but for the values that name the coupling", "program": "dft", "known_error": "In our tests on crystals of molecules or rare-gas atoms, HSE06's gap was 2 to 4.6 eV narrower than our G₀W₀'s and 3.8 narrower than one measured band gap, though 0.3 above one edge of absorption."}, "notes": ["Coordinates of k are in the reciprocal axes of the conventional cell."], "values": {"band_gap_eV": 4.48, "gap_type": "direct", "valence_top_at": "zone-boundary point k = (0.5, 0, −0.5)", "conduction_bottom_at": "zone-boundary point k = (0.5, 0, −0.5)", "least_direct_gap_eV": 4.48, "band_gap_with_spin_orbit_eV": 4.48}, "structure": {"cell": {"a": 8.588, "b": 9.212, "c": 10.407, "alpha": 108.81, "beta": 97.42, "gamma": 110.84}, "sites": [["C", "2i", 0.0347, 0.0943, 0.221], ["C", "2i", 0.0399, 0.7223, 0.5834], ["C", "2i", 0.0478, 0.158, 0.3789], ["C", "2i", 0.1524, 0.9908, 0.867], ["C", "2i", 0.1513, 0.4231, 0.9984], ["C", "2i", 0.1764, 0.3817, 0.8646], ["C", "2i", 0.2287, 0.807, 0.671], ["C", "2i", 0.2377, 0.2384, 0.4602], ["C", "2i", 0.2414, 0.872, 0.8287], ["C", "2i", 0.2718, 0.5733, 0.1063], ["C", "2i", 0.2874, 0.0488, 0.2562], ["C", "2i", 0.3172, 0.1138, 0.4157], ["C", "2i", 0.32, 0.4888, 0.8396], ["C", "2i", 0.3501, 0.4474, 0.6978], ["C", "2i", 0.4157, 0.6826, 0.084], ["C", "2i", 0.4388, 0.6397, 0.9497], ["H", "2i", 0.0203, 0.9538, 0.5992], ["H", "2i", 0.0303, 0.3904, 0.3974], ["H", "2i", 0.0298, 0.6791, 0.4703], ["H", "2i", 0.04, 0.3386, 0.0168], ["H", "2i", 0.1078, 0.2037, 0.1971], ["H", "2i", 0.0829, 0.2647, 0.7804], ["H", "2i", 0.1565, 0.0319, 0.9788], ["H", "2i", 0.1804, 0.7638, 0.8564], ["H", "2i", 0.2185, 0.1036, 0.8468], ["H", "2i", 0.2561, 0.0074, 0.4453], ["H", "2i", 0.2895, 0.7192, 0.6448], ["H", "2i", 0.301, 0.9139, 0.6449], ["H", "2i", 0.3095, 0.3528, 0.4444], ["H", "2i", 0.3316, 0.9493, 0.2191], ["H", "2i", 0.3591, 0.1534, 0.2277], ["H", "2i", 0.3771, 0.9365, 0.8917], ["H", "2i", 0.456, 0.1745, 0.4681], ["H", "2i", 0.4493, 0.2786, 0.0705], ["H", "2i", 0.5089, 0.7977, 0.1708], ["O", "2i", 0.108, 0.975, 0.1835], ["O", "2i", 0.2459, 0.2868, 0.6096], ["O", "2i", 0.4557, 0.548, 0.6656], ["Br", "2i", 0.2395, 0.6315, 0.2898]], "relaxed_in": "r²SCAN+rVV10", "starting_structure": "a measured one from the Crystallography Open Database"}, "ground_state": {"method": "r²SCAN+rVV10", "program": "dft", "energy_above_hull_meV_per_atom": 158, "band_gap_eV": 3.62, "magnetic_order": "none"}, "notes_on_the_results": {"notes": ["The valence bands are as high at the zone-boundary point k = (0.5, −0.5, 0.5), to within 0.01 eV.", "Spin–orbit coupling doesn't change the gap in r²SCAN on this structure, and so is taken not to change HSE06's.", "The remaining notes are on the crystal's structure and ground state.", "Its volume ends 8% smaller than in the measured structure from which it began. The calculation leaves out thermal and zero-point expansion."]}, "run_times": {"this_property": ["HSE06 single point with band energies (78 atoms, 8 k-points, bands at 5 k-points): 19 s on 32 vCPUs (AMD EPYC).", "r²SCAN single point, 2 runs (78 atoms): 11 s (18 k-points) and 31 s (60 k-points) on 16 vCPUs (Intel Xeon).", "r²SCAN single point with band energies, 2 runs (78 atoms, 18 k-points): 24 s (bands at 46 k-points) and 33 s (bands at 70 k-points) on 16 vCPUs (Intel Xeon).", "r²SCAN+SOC single point with band energies (78 atoms, 18 k-points, with a search for the band edges over many further k-points): 29 s on 16 vCPUs (Intel Xeon).", "Together these used 44 vCPU-minutes.", "Of these, the runs added for a study of the band edges with spin–orbit coupling (methods run: r²SCAN, r²SCAN+SOC) used 34 vCPU-minutes.", "A calculation may also rest on runs that weren't added for it."]}}